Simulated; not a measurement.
{"formula": "Rb3K2CuAs2", "space_group": "R-3m", "property": "relaxed structure and formation energy", "method": {"name": "r²SCAN+rVV10", "program": "dft"}, "notes": ["A learned potential took the relaxation's first steps, and DFT finished it. No distortion of lower symmetry was looked for, except any that an order of spins or orbitals brings, so the crystal may be unstable against one.", "The hull is built from a list of measured and predicted phases of these elements, in the same method. Most of those were relaxed by a learned potential and then loosely by DFT, which in a few left the potential's cell as it was.", "In our tests the cohesive energies of 22 transition metals missed by 0.4 eV per atom on average, and a compound carries its elements' errors in proportion.", "A label such as Rb1 counts that element's sites, in the structure's order.", "The formation energy is relative to bcc Rb, bcc K, fcc Cu and grey As.", "Our list of phases has no other structure of this formula, so none was compared.", "The gap in r²SCAN+rVV10 is typically 20 to 30% too narrow, by our tests."], "values": {"formation_energy_eV_per_atom": -0.455, "energy_above_hull_meV_per_atom": 0, "cohesive_energy_eV_per_atom": 2.28, "band_gap_eV": 1.2, "gap_is_direct": false, "least_direct_gap_eV": 1.42, "density_g_per_cm3": 3.57, "volume_Å3_per_atom": 31.84, "magnetic_order": "none", "dimensions_of_bonding": 3, "is_polar": false, "nearest_neighbours_Å": {"Cu–As": 2.31, "K–As": 3.39, "Rb–Cu": 3.42, "Rb–K": 3.58}, "neighbours": {"Rb1": "6 K at 3.58 Å, 2 Rb at 3.67 Å and 6 As at 3.94 Å", "Rb2": "3 Cu at 3.42 Å, 4 Rb (3 at 3.65 and 1 at 3.67 Å), 3 As at 3.69 Å and 4 K (1 at 3.84 and 3 at 4.09 Å)", "K": "4 As (1 at 3.39 and 3 at 3.43 Å) and 7 Rb (3 at 3.58, 1 at 3.84 and 3 at 4.09 Å) [KAs₄ tetrahedron, angles 103 to 115°]", "Cu": "2 As at 2.31 Å (180° apart) and 6 Rb at 3.42 Å", "As": "1 Cu at 2.31 Å, 4 K (1 at 3.39 and 3 at 3.43 Å) and 6 Rb (3 at 3.69 and 3 at 3.94 Å)"}, "lowest_mixture_of_other_formulas": [{"formula": "Rb5CuAs2", "space_group": "R-3m", "share_of_atoms": 0.6, "formation_energy_eV_per_atom": -0.429, "structure_is_from": "Alexandria"}, {"formula": "K5CuAs2", "space_group": "R-3m", "share_of_atoms": 0.4, "formation_energy_eV_per_atom": -0.461, "structure_is_by_analogy": true}], "energy_above_that_mixture_meV_per_atom": -14}, "structure": {"cell": {"a": 5.779, "c": 26.413}, "sites": [["Rb", "3a", 0, 0, 0], ["Rb", "6c", 0, 0, 0.1389], ["K", "6c", 0, 0, 0.2842], ["Cu", "3b", 0, 0, 0.5], ["As", "6c", 0, 0, 0.4125]], "relaxed_in": "r²SCAN+rVV10", "before_relaxation": {"source": "a guess, made by putting other elements into another crystal's structure, and relaxing or resizing it with learned potentials", "space_group": "R-3m", "cell": {"a": 5.821, "c": 26.67}, "sites": [["Rb", "3a", 0, 0, 0], ["Rb", "6c", 0, 0, 0.1375], ["K", "6c", 0, 0, 0.2851], ["Cu", "3b", 0, 0, 0.5], ["As", "6c", 0, 0, 0.4125]]}}, "notes_on_the_results": {"notes": ["The relaxed crystal is itself among the listed phases, one built by analogy with a form of Rb₃K₂CuSb₂.", "No moments survive from a start with parallel spins.", "The band gap is indirect, from the zone-boundary point k = (0, 0, 1.5) to Γ. The least direct gap lies at Γ. Here k is in the reciprocal axes of the conventional cell."], "on_the_method": {"known_error": "On compounds with a large volume per atom in our tests, it missed measured formation enthalpies by 0.06 eV per atom and volumes by 1.7% on average. Its competing phases and elements may have used any of our builds. Put on one zero, their energies agreed within 0.13 meV per atom in nine of ten, but about one magnetic run in fifty ended in another state."}}, "run_times": {"relaxation_and_ground_state": ["The learned potential PET-MAD, first guess at the structure, which DFT may not use (8 atoms): 9 s on 4 vCPUs (Intel Xeon).", "r²SCAN+rVV10 single point, 2 runs (8 atoms): 7 s (196 k-points) and 11 s (32 k-points, spin-polarised) on 4 vCPUs.", "r²SCAN+rVV10 relaxation (8 atoms, 32 k-points, 5 steps): 16 s on 4 vCPUs (Intel Xeon).", "r²SCAN+rVV10 single point with band energies, 2 runs (8 atoms, 32 k-points): 5 s (bands at 17 k-points) and 8 s (bands at 39 k-points) on 4 vCPUs.", "Together these used 3.7 vCPU-minutes."]}}